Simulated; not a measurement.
{"formula": "KCo4(PO4)3", "space_group": "Pnnm", "property": "electric field gradients and quadrupole couplings", "method": {"name": "r²SCAN+U (U = 2.3 eV on Co)", "program": "dft", "known_error": "In our tests on 74 crystals, none a known magnet or with a U, 83 quadrupole couplings lay typically 10% from the measured ones, but small ones can be far off, and in four salts with nearly degenerate d orbitals Fe's Mössbauer splittings were mostly 1.6 to 3 times too large."}, "notes": ["The gradients are for atoms at rest. Vzz is the tensor's principal value of largest size. A coupling is the size of eQVzz/h, for the isotope's tabulated quadrupole moment Q (Stone, IAEA, INDC(NDS)-0833, 2021). A site's number counts its element's sites in the structure's order.", "The gradients are those of the magnetic state, whose order, uneven filling of the orbitals or slight distortion can give a site a gradient or an asymmetry that the structure's symmetry forbids. Where it makes a site's atoms differ, the largest is given. An NQR line leaves out the hyperfine field of that order, which would split it.", "The remaining notes are on the crystal's structure and ground state.", "In our tests on oxides, the gap in r²SCAN with a U missed measured ones by 0.5 eV on average, and was about as often too wide as too narrow.", "r²SCAN+U can choose the wrong magnetic order, or give one to a crystal that really has none."], "caution": "Some of these results are doubtful; see the notes after them.", "values": {"sites": {"K": {"Vzz_1e21_V_per_m2": 2.51, "asymmetry": 0.66, "isotope": "39K", "quadrupole_coupling_size_MHz": 3.65, "highest_NQR_line_MHz": 1.95}, "Co1": {"Vzz_1e21_V_per_m2": -7.3, "asymmetry": 0.29, "Vzz_axis": "at 88° to its shortest bond (to O)", "isotope": "59Co", "quadrupole_coupling_size_MHz": 74.2, "highest_NQR_line_MHz": 15.8}, "Co2": {"Vzz_1e21_V_per_m2": 9.31, "asymmetry": 0.43, "Vzz_axis": "at 78° to its shortest bond (to O)", "isotope": "59Co", "quadrupole_coupling_size_MHz": 94.6, "highest_NQR_line_MHz": 19.9}, "Co3": {"Vzz_1e21_V_per_m2": 9.75, "asymmetry": 0.07, "Vzz_axis": "at 63° to its shortest bond (to O)", "isotope": "59Co", "quadrupole_coupling_size_MHz": 99.0, "highest_NQR_line_MHz": 21.2}, "P1": {"Vzz_1e21_V_per_m2": -2.07, "asymmetry": 0.97}, "P2": {"Vzz_1e21_V_per_m2": -1.3, "asymmetry": 0.04}, "P3": {"Vzz_1e21_V_per_m2": -2.59, "asymmetry": 0.79}, "O1": {"Vzz_1e21_V_per_m2": 6.84, "asymmetry": 0.36, "isotope": "17O", "quadrupole_coupling_size_MHz": 4.23, "highest_NQR_line_MHz": 1.24}, "O2": {"Vzz_1e21_V_per_m2": 9.2, "asymmetry": 0.44, "isotope": "17O", "quadrupole_coupling_size_MHz": 5.69, "highest_NQR_line_MHz": 1.65}, "O3": {"Vzz_1e21_V_per_m2": 9.02, "asymmetry": 0.4, "isotope": "17O", "quadrupole_coupling_size_MHz": 5.58, "highest_NQR_line_MHz": 1.63}, "O4": {"Vzz_1e21_V_per_m2": 10.2, "asymmetry": 0.07, "isotope": "17O", "quadrupole_coupling_size_MHz": 6.29, "highest_NQR_line_MHz": 1.88}, "O5": {"Vzz_1e21_V_per_m2": 9.44, "asymmetry": 0.52, "isotope": "17O", "quadrupole_coupling_size_MHz": 5.84, "highest_NQR_line_MHz": 1.67}, "O6": {"Vzz_1e21_V_per_m2": 9.12, "asymmetry": 0.05, "isotope": "17O", "quadrupole_coupling_size_MHz": 5.65, "highest_NQR_line_MHz": 1.69}, "O7": {"Vzz_1e21_V_per_m2": 9.8, "asymmetry": 0.1, "isotope": "17O", "quadrupole_coupling_size_MHz": 6.07, "highest_NQR_line_MHz": 1.82}, "O8": {"Vzz_1e21_V_per_m2": 8.82, "asymmetry": 0.34, "isotope": "17O", "quadrupole_coupling_size_MHz": 5.46, "highest_NQR_line_MHz": 1.6}, "O9": {"Vzz_1e21_V_per_m2": 7.75, "asymmetry": 0.27, "isotope": "17O", "quadrupole_coupling_size_MHz": 4.79, "highest_NQR_line_MHz": 1.42}}}, "structure": {"cell": {"a": 9.638, "b": 16.551, "c": 6.16}, "sites": [["K", "4g", 0.2001, 0.0362, 0], ["Co", "4g", 0.0395, 0.5902, 0], ["Co", "4g", 0.481, 0.6407, 0], ["Co", "8h", 0.2509, 0.7974, 0.249], ["P", "4g", 0.0429, 0.2199, 0], ["P", "4g", 0.2924, 0.4626, 0], ["P", "4g", 0.456, 0.1665, 0], ["O", "4g", 0.106, 0.3079, 0], ["O", "4g", 0.1164, 0.7748, 0], ["O", "4g", 0.1339, 0.4776, 0], ["O", "4g", 0.3604, 0.5448, 0], ["O", "4g", 0.3838, 0.8238, 0], ["O", "4g", 0.3881, 0.2542, 0], ["O", "8h", 0.0924, 0.6223, 0.2978], ["O", "8h", 0.1004, 0.1813, 0.2071], ["O", "8h", 0.163, 0.9114, 0.3003]], "relaxed_in": "r²SCAN+U (U = 2.3 eV on Co)", "starting_structure": "a calculated one from the Materials Project"}, "ground_state": {"method": "r²SCAN+U", "program": "dft", "energy_above_hull_meV_per_atom": 2, "magnetic_order": "ferrimagnetic", "kind_of_order_is_decided_in_this_method": false}, "notes_on_the_results": {"notes": ["By Löwdin's projections, Co1's d orbitals hold 7.22 electrons, and dxy + dx²−y² − (dxz + dyz)/2 − dz² is −0.34, with z along the axis of Vzz; Co2's d orbitals hold 7.20 electrons, and dxy + dx²−y² − (dxz + dyz)/2 − dz² is +0.18, with z along the axis of Vzz; Co3's d orbitals hold 7.22 electrons, and dxy + dx²−y² − (dxz + dyz)/2 − dz² is +0.28, with z along the axis of Vzz. These counts move charge from anions to cations, so they compare only between sites with like neighbours, and to about 0.03 electron. A positive imbalance makes Vzz more positive, but uneven p orbitals, which aren't counted, often outweigh it.", "Where the asymmetry is near 1, Vzz's sign and axis say little.", "The remaining notes are on the crystal's structure and ground state.", "The magnetic order is undecided, since the lowest states are too close to rank with confidence.", "The electrons with a U may settle in several states, and this is the lowest that a search found in this cell."]}, "run_times": {"this_property": ["r²SCAN+U single point with electric field gradients (80 atoms, 40 k-points, spin-polarised): 3.4 min on 16 vCPUs (AMD EPYC).", "r²SCAN+U single point (80 atoms, 40 k-points, spin-polarised): 6.8 min on 16 vCPUs (Intel Xeon).", "Together these used 2.7 vCPU-hours."]}}